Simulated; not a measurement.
{"formula": "ZnAl2O4", "space_group": "Fd-3m", "property": "point defect", "of": {"defect": "Cl on O's site"}, "method": {"name": "HSE06 supercell at one k-point, with the atoms relaxed from where r²SCAN left them after a search in PBEsol, and corrected for its size, with r²SCAN's changes of energy in a larger supercell of 182 atoms", "program": "VASP 6.6.1, with our DFT code for the band gap and the permittivities, and pydefect 0.10.1 for the correction", "known_error": "Twenty donors' levels were 0.13 eV from measured ones on average, but the eight deeper than 0.1 eV were 0.3 off and the worst 1.2; those tests had no larger supercell and no relaxation in the hybrid."}, "notes": ["Charges from +1 to −1 were calculated, in a supercell of 84 atoms whose images lie 9.9 Å apart. There, at one mean-value k-point, away from Γ, VASP relaxed eleven defect structures with PBEsol, and then, with r²SCAN, the best at each charge that the defect held. A relaxation stops, often at its first step in the second functional, once it is predicted to gain under 4 meV more in the first or 8 meV in the second, and that gain is counted. One that runs out of steps may have up to 50 meV left. The size correction (after Kumagai and Oba) uses a static permittivity of 8.6.", "Only the nearest neighbours are listed, so longer bonds may be left out.", "The remaining notes are on the crystal's structure and ground state.", "The gap in r²SCAN is typically 20 to 30% too narrow, by our tests."], "caution": "Some of these results are doubtful; see the notes after them.", "structure": {"origin_choice": 2, "cell": {"a": 8.079}, "sites": [["Zn", "8a", 0.125, 0.125, 0.125], ["Al", "16d", 0.5, 0.5, 0.5], ["O", "32e", 0.2641, 0.2641, 0.2641]], "relaxed_in": "r²SCAN", "starting_structure": "a measured one from the Crystallography Open Database"}, "values": {"host_band_gap_eV": 5.99, "stable_charges": [1, 0], "further_charges_may_be_stable": true, "transition_levels": [{"charges": "+1/0", "above_valence_band_eV": null, "below_conduction_band_eV": null}]}, "ground_state": {"method": "r²SCAN", "program": "our DFT code", "energy_above_hull_meV_per_atom": 0, "magnetic_order": "none"}, "notes_on_the_results": {"notes": ["VASP then relaxed the perfect cell and two of the defect's structures in HSE06, on the same lattice. The perfect cell's atoms hardly moved. The valence-band top is the perfect cell's highest level, moved by r²SCAN's step from its k-point to the true top, and the gap of 6.0 eV is HSE06's by our DFT code.", "With r²SCAN, VASP also relaxed the states that are stable or nearly so in a larger supercell, of 182 atoms whose images lie 12.8 Å apart, and corrected them likewise. That changed their energies by −0.03 eV at +1 and −0.01 eV at 0. HSE06 wasn't run in that cell, and its energies at those charges are given the same changes.", "As the Fermi level rises through the gap, the defect's charge goes from +1 to 0. (+1/0) isn't settled: at a charge of 0, the study in r²SCAN, with self-interaction taken out, traps its electron, and the hybrid binds it less than that study does, and by under 0.6 eV if at all, starting from a structure from that study. It isn't known whether the defect can turn negative.", "Counting from the valence-band top, the study from r²SCAN's energies, in the same gap, has (+1/0) at 5.50 eV. That study's energy at a charge of 0 isn't plain r²SCAN's, whose self-interaction tends to spread a carrier. The trapped electron's energy is taken from its orbital, as calculated in the same structure without that carrier. Not all of that study's levels are settled.", "At a charge of +1, it has 1 Zn at 2.29 Å and 3 Al at 2.30 Å, where O had 3 Al at 1.91 Å and 1 Zn at 1.95 Å, and lies 0.4 Å off the site, and one Zn atom has moved 0.7 Å away from the defect's site.", "The defect's own relaxation in HSE06 gained 0.01 eV at +1. With self-interaction taken out, the study in r²SCAN traps an electron 0.48 eV from the conduction-band bottom, at a charge of 0. Methods can differ by half an eV or more on such a carrier, even on one structure.", "At a charge of −1 the extra electrons spread widely from each of the search's usual starting structures that settled in PBEsol, whose conduction band lies too low. So four distorted starting structures were relaxed again at a k-point where that band lies 0.92 eV higher. None gave a settled structure with those electrons localised in the gap. A DX centre isn't ruled out.", "These further numbers aren't settled. A state at a charge of 0 isn't counted, since a carrier is bound less than in r²SCAN with its self-interaction taken out. If it is counted, then by HSE06's own states, at +1 and 0, (+1/0) lies 0.18 eV inside the conduction band.", "No starting structure put a second electron into the first one's distortion, so a state with two may lie lower than any here, which would deepen its level or add one.", "HSE06 often makes so wide a gap too narrow, by a few tenths of an eV or, in the widest, by over 2 eV, so levels may lie further from one edge or both than is given, and one just inside the true gap may be missed."]}, "run_times": {"this_property": ["Our DFT code, r²SCAN single point (14 atoms, 4×4×4 k-mesh): 7 s on 4 vCPUs (Intel Xeon Platinum 8488C).", "Our DFT code, HSE06 single point (14 atoms, 4×4×4 k-mesh): 12 s on 16 vCPUs (AMD EPYC).", "Our DFT code, r²SCAN single point with band energies (14 atoms, 5×5×5 k-mesh, bands at 4 k-points): 7 s on 4 vCPUs (AMD EPYC).", "Our DFT code, r²SCAN DFPT Γ-point phonons, permittivity and Born charges with their ground state (14 atoms, 4×4×4 k-mesh, further k-points of its own for the field's response): 27 s on 4 vCPUs (Intel Xeon 6975P-C).", "pydefect, finite-size charge corrections, 16 runs: 2 to 3 s each on 4 vCPUs, summing to 42 s.", "Its runs, timed or not, include those on the perfect crystal, and the semilocal search for the defect's structures."]}}